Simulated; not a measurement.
{"property": "core-level binding energies and their shifts (XPS)", "surface": "bare RuAl(110)", "species": "WCl6 (tungsten hexachloride), after a reaction on the surface. It is split into Cl4W (bonded to the surface's Al and Ru) and 2 × Cl (bonded to the surface's Al and Ru). Within the adsorbate 2 W–Cl bonds opened.", "structure_from": "r²SCAN+rVV10 in our DFT code relaxed it, after a search with a learned potential. That search was for the whole adsorbate and met this product on the way, so other products may lie lower, and the barrier to it wasn't calculated. In that functional it lies at -6.42 eV from the clean slab and the free adsorbate.", "series": ["Core levels of the products of the adsorption of compounds of W on bare RuAl(110), changing the ligands", "Core levels of the products of the adsorption of WCl6 on bare silicides and aluminides, changing the compound"], "slab": "The slab was cut from the bulk crystal, with 4 atomic layers. The lowest 2 are held at the bulk's places. Here its cell has 32 Ru, 32 Al, W and 6 Cl in all, on 1.00 nm², which makes 1.00 of the added species per nm².", "definition": "A binding energy is the energy that takes one electron out of that atom's core shell, with the other electrons relaxed and the nuclei held, as in the main line of an X-ray photoelectron spectrum (XPS). It counts from the Fermi level. For a shift from a gas, the clean face's work function is added. A shift is this line less the other, so that a positive one is a higher binding energy. Its initial-state part is the change in the depth of the shell's Kohn–Sham level without a hole, and its final-state part is the rest, which is negative where the hole is better screened. Satellites, multiplets and vibrations are left out.", "method": "Plane-wave PAW DFT in VASP 6.6.1, in r²SCAN, RPBE and PBEsol, all on that one structure, with a cutoff of 450 eV, real-space projectors, Gaussian smearing of 0.15 eV, a Γ-centred 3×3 mesh, and the Coulomb kernel cut off across the vacuum. The PAW files are Ru, Al_GW, W_sv_GW and Cl_GW. Each energy is the difference of two self-consistent total energies, with and without the hole (ΔSCF). The hole is spherical and has no spin, and the rest of the core is frozen. The runs have no spin. The electron goes to the Fermi level. Our own classical correction, for a charge and its mirror image with the calculated dipole, takes out the repulsion of the hole's periodic images. Charges are Bader's, from critic2, and count the hole's own. They're only a rough guide to a shift, since a hole makes its atom's basin swell, and the border between two atoms of one element moves easily. So a species' gain of Bader electrons overstates what the hole draws from the slab, most of all where its atom is bonded to the surface. A bond here is a distance within about 0.4 Å of the sum of two covalent radii.", "scale": "The calculation gives only differences, so each functional is made to match one measured line of each element, which no shift depends on: W 4f7/2 at 31.4 eV from the Fermi level in tungsten (as given by the X-Ray Data Booklet); Cl 2p3/2 at 207.39 eV in HCl gas (as given by Beach, 1985); Ru 3d5/2 at 280 eV from the Fermi level in ruthenium (as given by the X-Ray Data Booklet); Al 2p3/2 at 72.7 eV from the Fermi level in aluminium (as given by Preobrajenski et al., 2021).", "known_errors": "Our lab check was on faces of metals, clean and with atoms or small molecules. r²SCAN missed 19 measured shifts of the substrate's own top atoms by 0.07 eV on average, or 20% of their mean size (RPBE by 0.06 eV and PBEsol by 0.06 eV), and by 0.1 at most, and had the right sign in 15 of the 15 of 0.2 eV or more. It missed 34 binding energies by 0.20 eV on average, or 0.05% (RPBE by 0.26 eV and PBEsol by 0.27 eV), and by 0.7 at most. In a change of those from one species or surface to another it missed by 0.29 eV, or 23% of the changes' mean size. That met our own marks. It had no case like this one, with such a species on this sort of substrate, so these values' errors may be larger. A transition metal's own line in a compound is less sure: r²SCAN missed 6 measured shifts of Ti, Cr, Fe and Co between gases by 0.45 eV on average, or 18% (HSE06 by 0.30 eV). The scale of W, Ru and Al is set in a metallic crystal, and carries over to other materials less well. On such scales r²SCAN's binding energies of gases were off from measurements by -0.1 to +0.1 eV for Sn, -1.2 to -0.3 eV for Ti, -1.1 to -0.3 eV for Cr, +0.3 to +0.4 eV for Fe and +0.2 to +0.9 eV for Co (at most 0.3%), and no other element was tested. A distance between such a line and another element's has that error too, and shifts between like compounds should be surer. On the molecules by which we chose the PAW files, r²SCAN's shifts differed on average from those of all-electron PySCF, whose whole core relaxes, by 0.07 eV for W (1%; 4 molecules; 0.03 eV in the final-state part alone), 0.09 eV for Cl (3%; 7 molecules; 0.03 eV in the final-state part alone), 0.34 eV for Ru (5%; 3 molecules; 0.07 eV in the final-state part alone) and 0.15 eV for Al (6%; 6 molecules; 0.09 eV in the final-state part alone). In tests on Al, Cu or Ru, a line moved by 0.02 eV on average and 0.07 at most with the holes twice as far apart, at the same coverage (6 holes, in PBEsol); by 0.01 eV on average and 0.02 at most with a finer k-mesh (6 holes, in PBEsol); by 0.04 eV on average and 0.14 at most with a cutoff of 600 eV and exact projectors (6 holes, in r²SCAN). At the top of a tall species the holes' distance moved one by 0.11 eV. No thicker slab of a metal was tested. No shift of a surface species from a free molecule was checked against measurements, and such a one also has the error of the face's vacuum level. The lines are for this coverage, and include the field of the species in the other cells. In three PBEsol tests outside metals, a quarter of the coverage moved a line by 0.14 to 0.37 eV, or 14 to 27% of the species' change to the vacuum level. A line also depends on its structure: bonds 0.02 Å shorter moved one molecule's Hf 4f by 0.22 eV.", "not_calculated": "The lines of 2 further sorts of atom in or beside the species.", "substrate": {"about": "Its own lines are of a hole in a supercell of 128 atoms of the bulk crystal, at the slab's calculated lattice. The scales' crystals have lattices of their own, so even a pure metal's line can differ a little from the one that sets its scale.", "binding_energy_eV": {"Ru 3d5/2": {"r²SCAN": 278.67, "RPBE": 278.71, "PBEsol": 278.68}, "Al 2p3/2": {"r²SCAN": 71.62, "RPBE": 71.71, "PBEsol": 71.67}}, "clean_face's_work_function_eV": {"r²SCAN": 4.75, "RPBE": 4.58, "PBEsol": 4.8}, "work_function_with_the_species_in_r²SCAN_eV": 5.02}, "lines": [{"line": "W 4f7/2", "atom": "W1", "which_is": "W in Cl4W, bonded to 4 Cl, and to 2 Ru and 2 Al of the surface", "atoms_like_it_with_itself": 1, "bond_lengths_ang": {"Cl": [2.27, 2.28, 2.41, 2.67], "surface Ru": [2.4, 2.51], "surface Al": [3.03, 3.12]}, "height_over_the_clean_face's_outermost_heavy_atom_ang": 2.2, "binding_energy_eV": {"r²SCAN": 32.6, "RPBE": 32.55, "PBEsol": 32.53}, "shifts": [{"from": "free WCl6's W bonded to 6 Cl", "eV": {"r²SCAN": -5.82, "RPBE": -5.52, "PBEsol": -5.29}, "initial-state_part_in_r²SCAN_eV": -2.83, "final-state_part_in_r²SCAN_eV": -2.99}], "in_r²SCAN": {"bader_charge_without_and_with_the_hole_e": [1.52, 1.05], "species'_gain_of_bader_electrons_with_the_hole": 1.29, "correction_for_the_hole's_images_already_included_eV": 0.0}}, {"line": "Cl 2p3/2", "atom": "Cl2", "which_is": "Cl, bonded to Al and 2 Ru of the surface", "atoms_like_it_with_itself": 2, "bond_lengths_ang": {"surface Al": [2.39], "surface Ru": [2.47, 2.51]}, "height_over_the_clean_face's_outermost_heavy_atom_ang": 1.9, "binding_energy_eV": {"r²SCAN": 198.78, "RPBE": 198.84, "PBEsol": 198.9}, "shifts": [{"from": "free WCl6's Cl bonded to W", "eV": {"r²SCAN": -2.17, "RPBE": -2.17, "PBEsol": -1.99}, "initial-state_part_in_r²SCAN_eV": 0.04, "final-state_part_in_r²SCAN_eV": -2.21}], "in_r²SCAN": {"bader_charge_without_and_with_the_hole_e": [-0.63, -0.1], "species'_gain_of_bader_electrons_with_the_hole": 0.59, "range_of_the_like_atoms'_initial-state_shifts_from_this_one_eV": [0.0, 0.08], "correction_for_the_hole's_images_already_included_eV": -0.01}}, {"line": "Cl 2p3/2", "atom": "Cl3", "which_is": "Cl in Cl4W, bonded to W, and to 2 Ru of the surface", "atoms_like_it_with_itself": 1, "bond_lengths_ang": {"W": [2.67], "surface Ru": [2.52, 2.68]}, "height_over_the_clean_face's_outermost_heavy_atom_ang": 2.3, "binding_energy_eV": {"r²SCAN": 198.57, "RPBE": 198.64, "PBEsol": 198.72}, "shifts": [{"from": "free WCl6's Cl bonded to W", "eV": {"r²SCAN": -2.37, "RPBE": -2.36, "PBEsol": -2.17}, "initial-state_part_in_r²SCAN_eV": -0.13, "final-state_part_in_r²SCAN_eV": -2.24}], "in_r²SCAN": {"bader_charge_without_and_with_the_hole_e": [-0.53, -0.04], "species'_gain_of_bader_electrons_with_the_hole": 0.7, "correction_for_the_hole's_images_already_included_eV": -0.01}}, {"line": "Cl 2p3/2", "atom": "Cl4", "which_is": "Cl in Cl4W, bonded to W, and to Ru of the surface", "atoms_like_it_with_itself": 1, "bond_lengths_ang": {"W": [2.41], "surface Ru": [2.44]}, "height_over_the_clean_face's_outermost_heavy_atom_ang": 2.6, "binding_energy_eV": {"r²SCAN": 198.72, "RPBE": 198.8, "PBEsol": 198.85}, "shifts": [{"from": "free WCl6's Cl bonded to W", "eV": {"r²SCAN": -2.22, "RPBE": -2.2, "PBEsol": -2.04}, "initial-state_part_in_r²SCAN_eV": -0.1, "final-state_part_in_r²SCAN_eV": -2.12}], "in_r²SCAN": {"bader_charge_without_and_with_the_hole_e": [-0.5, -0.01], "species'_gain_of_bader_electrons_with_the_hole": 0.74, "correction_for_the_hole's_images_already_included_eV": -0.01}}, {"line": "Cl 2p3/2", "atom": "Cl5", "which_is": "Cl in Cl4W, bonded to W", "atoms_like_it_with_itself": 2, "bond_lengths_ang": {"W": [2.27]}, "height_over_the_clean_face's_outermost_heavy_atom_ang": 3.3, "binding_energy_eV": {"r²SCAN": 198.62, "RPBE": 198.68, "PBEsol": 198.72}, "shifts": [{"from": "free WCl6's Cl bonded to W", "eV": {"r²SCAN": -2.33, "RPBE": -2.32, "PBEsol": -2.17}, "initial-state_part_in_r²SCAN_eV": -0.44, "final-state_part_in_r²SCAN_eV": -1.89}], "in_r²SCAN": {"bader_charge_without_and_with_the_hole_e": [-0.49, 0.03], "species'_gain_of_bader_electrons_with_the_hole": 0.88, "range_of_the_like_atoms'_initial-state_shifts_from_this_one_eV": [0.0, 0.07], "correction_for_the_hole's_images_already_included_eV": -0.03}}, {"line": "Ru 3d5/2", "atom": "Ru6", "which_is": "surface Ru bonded to 6 Al and 4 Ru, and to W and Cl of the species", "atoms_like_it_with_itself": 2, "bond_lengths_ang": {"Al": [2.61, 2.61, 2.63, 2.66, 2.7, 2.72], "Ru": [2.78, 2.95, 3.06, 3.09], "species W": [2.4], "species Cl": [2.52]}, "height_over_the_clean_face's_outermost_heavy_atom_ang": 0.2, "binding_energy_eV": {"r²SCAN": 279.5, "RPBE": 279.49, "PBEsol": 279.45}, "shifts": [{"from": "the substrate's own line", "eV": {"r²SCAN": 0.84, "RPBE": 0.78, "PBEsol": 0.77}, "initial-state_part_in_r²SCAN_eV": 0.82, "final-state_part_in_r²SCAN_eV": 0.02}], "in_r²SCAN": {"bader_charge_without_and_with_the_hole_e": [-1.43, -1.36], "correction_for_the_hole's_images_already_included_eV": 0.0}}, {"line": "Al 2p3/2", "atom": "Al7", "which_is": "surface Al bonded to 6 Ru and 4 Al, and to W of the species", "atoms_like_it_with_itself": 2, "bond_lengths_ang": {"Ru": [2.52, 2.52, 2.53, 2.56, 2.61, 2.63], "Al": [2.91, 2.94, 2.96, 2.99], "species W": [3.03]}, "height_over_the_clean_face's_outermost_heavy_atom_ang": -0.1, "binding_energy_eV": {"r²SCAN": 71.98, "RPBE": 72.07, "PBEsol": 72.05}, "shifts": [{"from": "the substrate's own line", "eV": {"r²SCAN": 0.37, "RPBE": 0.36, "PBEsol": 0.38}, "initial-state_part_in_r²SCAN_eV": 0.54, "final-state_part_in_r²SCAN_eV": -0.17}], "in_r²SCAN": {"bader_charge_without_and_with_the_hole_e": [1.87, 0.42], "correction_for_the_hole's_images_already_included_eV": 0.0}}, {"line": "Ru 3d5/2", "atom": "Ru8", "which_is": "surface Ru bonded to 6 Al and 4 Ru, and to 2 Cl of the species", "atoms_like_it_with_itself": 1, "bond_lengths_ang": {"Al": [2.57, 2.61, 2.61, 2.67, 2.68, 2.7], "Ru": [2.89, 2.99, 3.07, 3.13], "species Cl": [2.5, 2.51]}, "height_over_the_clean_face's_outermost_heavy_atom_ang": 0.2, "binding_energy_eV": {"r²SCAN": 278.88, "RPBE": 278.89, "PBEsol": 278.89}, "shifts": [{"from": "the substrate's own line", "eV": {"r²SCAN": 0.21, "RPBE": 0.19, "PBEsol": 0.2}, "initial-state_part_in_r²SCAN_eV": 0.38, "final-state_part_in_r²SCAN_eV": -0.17}], "in_r²SCAN": {"bader_charge_without_and_with_the_hole_e": [-1.19, -1.1], "correction_for_the_hole's_images_already_included_eV": 0.0}}, {"line": "Ru 3d5/2", "atom": "Ru9", "which_is": "surface Ru bonded to 6 Al and 4 Ru, and to Cl of the species", "atoms_like_it_with_itself": 3, "bond_lengths_ang": {"Al": [2.52, 2.53, 2.54, 2.56, 2.64, 2.68], "Ru": [2.89, 2.99, 3.0, 3.12], "species Cl": [2.47]}, "height_over_the_clean_face's_outermost_heavy_atom_ang": 0.0, "binding_energy_eV": {"r²SCAN": 278.68, "RPBE": 278.71, "PBEsol": 278.7}, "shifts": [{"from": "the substrate's own line", "eV": {"r²SCAN": 0.02, "RPBE": 0.0, "PBEsol": 0.02}, "initial-state_part_in_r²SCAN_eV": 0.11, "final-state_part_in_r²SCAN_eV": -0.09}], "in_r²SCAN": {"bader_charge_without_and_with_the_hole_e": [-1.6, -1.47], "range_of_the_like_atoms'_initial-state_shifts_from_this_one_eV": [-0.24, 0.02], "correction_for_the_hole's_images_already_included_eV": 0.0}}], "agreement_of_the_functionals": {"shifts_whose_sign_they_agree_on": 8, "shifts_whose_sign_they_disagree_on": 0, "other_shifts_within_0.1_eV_of_zero_in_one_or_more": 1, "their_mean_span": "0.15 eV, or 8% of the shifts' mean size"}, "clean_face's_top_atoms'_binding_energies_in_r²SCAN_eV": ["Ru bonded to 6 Al and 4 Ru, 0.0 Å deep: 278.53", "Al bonded to 6 Ru and 4 Al, 0.0 Å deep: 71.71", "Al bonded to 8 Ru and 6 Al, 2.1 Å deep: 71.68", "Ru bonded to 8 Al and 6 Ru, 2.1 Å deep: 278.81"], "structure": {"about": "In Å, with z along the outward normal. The atoms with lines are numbered, and the rest of the species and the slab's nearest atoms follow.", "cell_ang": [[11.907, 0.0, 0.0], [-5.954, 8.42, 0.0], [0.0, 0.0, 20.0]], "atoms": ["W1 0.00 0.00 0.00", "Cl2 0.33 5.21 -0.22", "Cl3 -2.66 -0.07 0.12", "Cl4 2.37 0.00 0.43", "Cl5 -0.18 1.92 1.19", "Ru6 -1.31 0.08 -2.00", "Al7 0.20 -2.06 -2.21", "Ru8 -1.26 4.37 -1.97", "Ru9 1.62 4.32 -2.12", "Cl -2.86 3.54 -0.25", "Cl -0.15 -2.08 0.94", "Al -2.75 2.24 -2.24", "Al 0.21 6.59 -2.16", "Ru 1.64 0.10 -1.89", "Ru -4.24 4.34 -2.13", "Ru -1.27 -2.00 -4.26", "Ru 1.69 -1.98 -4.25", "Al 3.22 6.26 -2.23", "Al 3.13 2.29 -2.17", "Al 0.19 4.32 -4.23", "Ru -1.21 -4.19 -2.18", "Al 0.18 2.20 -2.20", "Al -2.76 6.45 -2.24", "Al 3.18 4.30 -4.25", "Ru -4.09 0.09 -2.15", "Al 0.21 0.11 -4.23", "Al -2.75 4.34 -4.22", "Al -2.78 0.10 -4.29", "Al 0.22 -4.11 -4.27", "Ru 1.69 6.42 -4.26", "Ru 1.68 2.20 -4.24", "Ru -1.26 6.43 -4.25", "Ru -1.28 2.21 -4.24", "Ru -1.35 8.59 -2.18"]}, "run_times": ["the ground state of a slab in VASP, in PBEsol and then RPBE and then r²SCAN (71 atoms): 1,059 s on 16 vCPUs (AMD EPYC).", "a core hole of a slab in VASP, in PBEsol and then RPBE and then r²SCAN, 9 runs (71 atoms): 932 to 1,736 s each on 16 vCPUs (AMD EPYC, Intel Xeon)."]}